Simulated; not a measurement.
{"formula": "K2Pd3ThS6", "space_group": "Fmmm", "property": "relaxed structure and formation energy", "method": {"name": "r²SCAN+rVV10", "program": "our DFT code"}, "notes": ["A learned potential took the relaxation's first steps, and DFT finished it. No distortion of lower symmetry was looked for, except any that an order of spins or orbitals brings, so the crystal may be unstable against one.", "The values with spin–orbit coupling rest on a further run, with no atom moved. All the others leave it out. In our tests on ThN and ThTe, the coupling raised the formation energy by 0.01 eV per atom in our DFT code, but by 0.06 and 0.03 in VASP.", "The hull is built from a list of measured and predicted phases of these elements, in the same method. Most of those were relaxed by a learned potential and then loosely by DFT, which in a few left the potential's cell as it was.", "In our tests the cohesive energies of 22 transition metals missed by 0.4 eV per atom on average, and a compound carries its elements' errors in proportion.", "In our tests the cohesive energies of Th to Cm missed by up to 1 eV per atom.", "A label such as K1 counts that element's sites, in the structure's order.", "The formation energy is relative to bcc K, fcc Pd (ferromagnetic in r²SCAN+rVV10, unlike the real metal; the moments lower that metal by about 10 meV per Pd atom), fcc Th and orthorhombic S₈.", "Our list of phases has no other structure of this formula, so none was compared.", "Thorium has no stable isotope, so this crystal is radioactive.", "The gap in r²SCAN+rVV10 is typically 20 to 30% too narrow, by our tests."], "values": {"formation_energy_eV_per_atom": -1.21, "energy_above_hull_meV_per_atom": 17, "cohesive_energy_eV_per_atom": 4.54, "band_gap_eV": 1.28, "gap_is_direct": false, "least_direct_gap_eV": 1.35, "density_g_per_cm3": 4.72, "volume_Å3_per_atom": 24.09, "magnetic_order": "none", "formation_energy_with_spin_orbit_eV_per_atom": -1.209, "band_gap_with_spin_orbit_eV": 1.28, "least_direct_gap_with_spin_orbit_eV": 1.34, "dimensions_of_bonding": 3, "is_polar": false, "nearest_neighbours_Å": {"Pd–S": 2.35, "Th–S": 2.8, "K–S": 3.19}, "neighbours": {"K1": "8 S (4 at 3.19 and 4 at 3.21 Å)", "K2": "10 S (2 at 3.52, 4 at 3.55 and 4 at 3.63 Å)", "Pd1 and Pd2": "4 S at 2.35 to 2.36 Å, 2 Pd at 3.07 to 3.12 Å and 2 Th at 3.37 Å [PdS₄ square]", "Th": "6 S (4 at 2.80 and 2 at 2.83 Å) and 6 Pd at 3.37 Å [ThS₆ trigonal prism]", "S1 and S2": "2 Pd at 2.35 to 2.36 Å (82 to 83° apart), 1 Th at 2.80 to 2.83 Å and 3 K at 3.19 to 3.63 Å"}, "shortest_distances_of_other_pairs_Å": {"K–Pd": 3.92}, "lowest_mixture_of_other_formulas": [{"formula": "PdS", "space_group": "P4_2/m", "share_of_atoms": 0.5, "formation_energy_eV_per_atom": -0.469, "structure_is_from": "the Materials Project"}, {"formula": "K2ThS3", "space_group": "C2/m", "share_of_atoms": 0.5, "formation_energy_eV_per_atom": -1.986, "structure_is_from": "Alexandria"}], "energy_above_that_mixture_meV_per_atom": 17}, "structure": {"cell": {"a": 9.856, "b": 13.827, "c": 16.971}, "sites": [["K", "8f", 0.25, 0.25, 0.25], ["K", "8h", 0, 0.2053, 0], ["Pd", "8g", 0.3206, 0, 0], ["Pd", "16n", 0.1585, 0, 0.1548], ["Th", "8i", 0, 0, 0.3311], ["S", "16m", 0, 0.118, 0.195], ["S", "32p", 0.1974, 0.1178, 0.401]], "relaxed_in": "r²SCAN+rVV10", "before_relaxation": {"source": "a guess, made by putting other elements into another crystal's structure, and relaxing or resizing it with learned potentials", "space_group": "Fmmm", "cell": {"a": 9.93, "b": 14.285, "c": 17.097}, "sites": [["K", "8f", 0.25, 0.25, 0.25], ["K", "8h", 0, 0.195, 0], ["Pd", "8g", 0.3113, 0, 0], ["Pd", "16n", 0.1566, 0, 0.1581], ["Th", "8i", 0, 0, 0.3353], ["S", "16m", 0, 0.1138, 0.201], ["S", "32p", 0.2025, 0.1137, 0.4002]]}}, "notes_on_the_results": {"notes": ["Through its 4 S, each Pd shares edges with 2 Pd and 2 Th. Through its 6 S, Th shares edges with 6 Pd. That count leaves out K.", "No moments survive from a start with parallel spins.", "The band gap is indirect, from a point near k = (0.67, 0, 0) to the zone-boundary point k = (0, 1, 1). At their nearest, the two edges' k-points lie 0.21 Å⁻¹ apart. The least direct gap lies at a point near k = (0.9, 0, 0). Here k is in the reciprocal axes of the conventional cell."], "on_the_method": {"known_error": "On compounds with a large volume per atom in our tests, it missed measured formation enthalpies by 0.06 eV per atom and volumes by 1.7% on average. Its competing phases and elements may have used any of our builds. Put on one zero, their energies agreed within 0.13 meV per atom in nine of ten, but about one magnetic run in fifty ended in another state."}}, "run_times": {"relaxation_and_ground_state": ["The learned potential PET-MAD, first guess at the structure, which DFT may not use (24 atoms): 13 s on 4 vCPUs (AMD EPYC).", "Our DFT code, r²SCAN+rVV10 single point, 2 runs (24 atoms, 16 k-points): 18 s and 34 s (spin-polarised) on 4 vCPUs (Intel Xeon).", "Our DFT code, r²SCAN+rVV10 single point (24 atoms, 72 k-points): 17 s on 16 vCPUs (Intel Xeon).", "Our DFT code, r²SCAN+rVV10 relaxation (24 atoms, 16 k-points, 6 steps): 31 s on 16 vCPUs (Intel Xeon).", "Our DFT code, r²SCAN+rVV10 single point with band energies, 3 runs (24 atoms, 3×3×3 k-mesh): from 7 s (bands at 26 k-points) to 9 s (bands at 45 k-points) on 16 vCPUs (AMD EPYC), summing to 25 s.", "Our DFT code, r²SCAN+rVV10+SOC single point with band energies (24 atoms, 16 k-points, bands at 12 k-points): 62 s on 16 vCPUs (Intel Xeon).", "Together these used 40 vCPU-minutes."]}}